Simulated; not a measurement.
{"formula": "Rh3Sn2S2", "space_group": "R-3m", "property": "a calculation that gave no result", "of": {"calculation": "magnetocrystalline anisotropy", "settings": {"functional": "r2SCAN", "self-consistent": false}}, "method": {"name": "magnetocrystalline anisotropy, for the crystal as relaxed in r²SCAN", "program": "dft"}, "caution": "The crystal's structure or ground state is in some doubt; see the notes after the results.", "structure": {"cell": {"a": 5.692, "c": 13.305}, "sites": [["Rh", "9d", 0.5, 0, 0.5], ["Sn", "3a", 0, 0, 0], ["Sn", "3b", 0, 0, 0.5], ["S", "6c", 0, 0, 0.2877]], "relaxed_in": "r²SCAN", "starting_structure": "a calculated one from the Materials Project"}, "ground_state": {"method": "r²SCAN", "program": "dft", "energy_above_hull_meV_per_atom": 15, "magnetic_order": "ferromagnetic", "kind_of_order_is_decided_in_this_method": false}, "notes_on_the_results": {"notes": ["The anisotropy is not settled, since the spins' response to spin–orbit coupling could not be solved.", "The remaining notes are on the crystal's structure and ground state.", "The magnetic order is undecided, since the lowest states are too close to rank with confidence. DFT often gives a metal weak moments that the real one lacks, so this one's may not be real."]}, "run_times": {"this_calculation": ["r²SCAN single point with force-theorem magnetic anisotropy, stopped by an error (7 atoms, 7×7×7 k-mesh, spin-polarised): 12 s on 16 vCPUs (AMD EPYC)."]}}